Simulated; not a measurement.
{"formula": "ZnSb", "space_group": "Pbca", "property": "relaxed structure and ground state", "method": {"name": "OFR2", "program": "VASP 6.6.1", "in_general": "The crystal is relaxed with density functional theory in VASP, a plane-wave PAW code, using OFR2, a meta-GGA functional that takes the density's Laplacian in place of the orbitals' kinetic energy, with spin. DFT starts from a learned potential's guess (PET-MAD or PET-OMat) where that lies near the starting structure, and from the starting structure too where the guess goes far. A few collinear magnetic orders are tried wherever a moment survives, and the relaxation keeps the starting symmetry unless such an order lowers it. All this is at 0 K, for perfectly ordered crystals, without zero-point energy, spin–orbit coupling, a Hubbard U or long-range dispersion forces. VASP gives the energies, forces and stresses, and our own optimiser moves the atoms and the cell, with the stress corrected for the finite cutoff. In our tests 14 of 17 magnets with up to four atoms gave a result, for 4 to 38 core-hours each, and most larger ones hadn't after three hours on 16 CPUs. Its stress missed its energy's slope by enough to move the volumes of elemental H, Mn and Fe by 4 to 5%, and its forces on Zr were noisy by up to 0.08 eV/Å. Two elements that it doesn't take here converged in it to energies that seem too low by over 0.1 eV per atom, and a compound could do the same.", "caveats": ["In our tests this functional took one or more elements, which it isn't run on, to energies that seem too low by over 0.1 eV per atom. A compound could do the same."]}, "structure": {"cell": {"a": 6.156, "b": 7.656, "c": 8.046}, "sites": [["Zn", "8c", 0.0382, 0.1048, 0.1264], ["Sb", "8c", 0.1423, 0.5837, 0.8904]], "relaxed_in": "OFR2", "starting_structure": "a measured one from the Crystallography Open Database", "before_relaxation": {"space_group": "Pbca", "cell": {"a": 6.218, "b": 7.741, "c": 8.115}, "sites": [["Zn", "8c", 0.0461, 0.1115, 0.1327], ["Sb", "8c", 0.142, 0.5841, 0.8917]]}}, "values": {"volume_Å3_per_atom": 23.7, "density_g_per_cm3": 6.56, "formation_energy_eV_per_atom": -0.048, "band_gap_eV": 0.24, "least_direct_gap_eV": 0.57, "magnetic_order": "none"}, "measured": ["Measured at an unlisted temperature: a = 6.218 Å, b = 7.741 Å and c = 8.115 Å (Wyckoff, Crystal Structures, volume 1, 1963; COD 9008882). The relaxed volume is 2.9% smaller. In the measured cell, the relaxed fractional coordinates put every atom within 0.09 Å of its measured place."], "notes_on_the_results": {"notes": ["Relaxed ZnSb: space group Pbca, 16 atoms in the primitive cell, 23.70 Å³ per atom, 6.56 g/cm³", "Neighbours: Zn has 1 Zn at 2.63 Å and 4 Sb at 2.63 to 2.84 Å. Sb has 4 Zn at 2.63 to 2.84 Å and 1 Sb at 2.80 Å.", "Formation energy: −0.048 eV per atom, from hcp Zn (space group P6_3/mmc) and rhombohedral Sb (space group R-3m).", "Magnetism: no moments survive from a start with parallel spins.", "Band gap (OFR2): 0.24 eV, indirect, from a point near k = (0.43, 0, 0) to a point near k = (0.27, 0.24, 0.12). At their nearest, the two edges' k-points lie 0.27 Å⁻¹ apart. The least direct gap is 0.57 eV, at a point near k = (0.47, 0, 0). Here k is in the reciprocal axes of the conventional cell."]}, "run_times": {"this_calculation": ["VASP, OFR2 single point, 3 runs (16 atoms): from 4.8 min (54 k-points) to 6.7 min (64 k-points) on 16 vCPUs (AMD EPYC), summing to 17 min.", "The learned potential PET-OMat, finite-difference Hessian to precondition DFT's relaxation, 2 runs (16 atoms): 10 to 13 s each on 4 vCPUs.", "VASP, OFR2 relaxation, 2 runs (16 atoms): 9.5 min (54 k-points, 3 steps) and 16 min (24 k-points, 5 steps) on 16 vCPUs (AMD EPYC).", "VASP, OFR2 single point with band energies (16 atoms, 54 k-points, bands at 190 k-points): 21 min on 16 vCPUs (Intel Xeon).", "Together these used 17 vCPU-hours."]}}